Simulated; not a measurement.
{"material": "amorphous SiO₂/largely crystalline HfO₂ with an oxide layer of 75% Ce and 25% Dy", "family": "dipole layers between amorphous silica and largely crystalline hafnia", "design": {"dopant": "Ce", "codopant": "Dy", "share": 25}, "added_cations_1e14_per_cm2": {"Ce": 5.44, "Dy": 1.81}, "method": "Learned potentials made this structure. NEP89 quenched the two films, and PET-MAD relaxed them, and then, with every mass set to 25 u, melted the middle of the stack at 5000 K, held it at 3200 K for 4.5 ps, cooled it to 1400 K in 9 ps and then to 100 K, and relaxed it. r²SCAN in our DFT code at 500 eV (PAW, Γ point, dipole correction) then relaxed it for up to 12 steps, towards 0.12 eV/Å. Atoms tagged 0 stayed where the potentials put them, and those tagged 2 moved as one body. The undoped stacks' and crystalline oxides' values were calculated beforehand in our DFT code, with the same PAW files. A threshold shift is the vacuum step of a blank, which is the same stack with a layer of HfO₂, less this stack's. The learned potential is poor for open 4f shells, so it melted Y in place of Dy, and only the DFT relaxation tells the two apart. There Dy is trivalent, with its 4f electrons held in the core, so their levels are left out of the gap.", "check_against_measurements": "This method missed its check: for six elements, differences between mean shifts were 0.32 V off, where 0.25 was allowed and predicting no change gives 0.44. That supports a large change's direction, and not its size. The other quantities are unchecked. No measured shift was compared for Ce. Measured with Dy alone, in other stacks: about −0.25 V from a 1 nm cap, of which an unknown share reached the interface (Van Elshocht et al., Journal of Vacuum Science and Technology B 27, 209, 2009).", "limits": "There is no silicon channel, gate metal or fixed charge, and the layer was put at the interface by hand. The potentials have no explicit long-range electrostatics. PET-MAD's energies favour large dipoles more than r²SCAN's do, so it probably exaggerates differences between layers. The slab's free faces can set its gap. The melt's height is fixed by an assumed volume for each oxide, which the added thickness mostly repeats.", "note": "This is one small glass. Its step scatters from glass to glass by 0.6 to 1.2 V, depending on the layer, so only the mean of many is a prediction. A state's shares are as our DFT code divides it among the atoms, and another division would give other shares.", "caution": "Some of these results are doubtful; see the notes after them.", "zero_of_the_shifts": "The blank only adds HfO₂ to HfO₂, which should shift nothing, yet its vacuum step lies 0.26 ± 0.05 V from that of the stack with no layer, for an unknown cause. So the zero of these shifts is unsure by about that much, and those from the blank were mostly more negative than the measured ones.", "threshold_shift_of_all_cells_V": {"mean": -0.391, "standard_error": 0.057, "cells": 126, "mean_from_the_stack_with_no_layer": -0.13}, "r2SCAN": {"vacuum_step_hafnia_less_silica_eV": -1.244, "slab_gap_eV": 1.266, "highest_filled_state_shares": {"O": 0.95, "Si": 0.0, "Hf": 0.05, "Ce": 0.0, "Dy": 0.0}, "lowest_empty_state_shares": {"O": 0.05, "Si": 0.0, "Hf": 0.0, "Ce": 0.95, "Dy": 0.0}, "threshold_shift_V": 0.51, "largest_force_left_eV_per_angstrom": 0.075, "dopants": {"Ce": {"effective_coordination_number": 5.25, "oxygen_bond_angstrom": 2.236, "share_of_its_oxygens_on_Si": 0.59, "share_of_its_oxygens_on_Hf": 0.41}, "Dy": {"effective_coordination_number": 5.55, "oxygen_bond_angstrom": 2.281, "share_of_its_oxygens_on_Si": 0.5, "share_of_its_oxygens_on_Hf": 0.42}}, "Si_O_Si_bridges": 39, "oxygens_on_one_Si": 19, "O_O_bonds": 0}, "structure_from_the_learned_potentials": {"cell_angstrom": [10.5, 10.5, 29.0], "elements": "O O Si O O O O O O O Si O O O Si Si O O Si Si O O Si Si O O Si O Si Si O Si Si Si Si Si O Si Si O Si O Si O O O O O Si O O O O O O Si O O O O O O O Si O O Si O O O O O O Hf Hf Hf O O O Hf O O O O O Hf O O O Hf Hf Hf O O O Hf O O O O O Hf O O O O O O O Hf O O O O Hf O Hf O O Hf Hf O O O Hf O O O O O Hf O Hf Hf Hf Hf O Hf O O O Hf O Hf O Ce Ce Dy O O O Ce O O O O O O O Ce Ce O Ce O O O Dy", "tags": "10100010110100101111011010000011100011111111101011110000100000100001011122112221211122111112122221211212212122121111121221112222222111121112222111111111111111111111111", "positions_angstrom": [[8.453, 8.776, 9.893], [10.096, 2.97, 5.962], [0.583, 10.094, 11.16], [10.276, 7.886, 8.085], [8.275, 9.634, 7.442], [0.673, 5.413, 7.204], [5.722, 4.082, 10.78], [6.567, 9.819, 5.297], [1.147, 6.359, 9.652], [1.582, 0.363, 12.152], [7.968, 6.648, 6.311], [7.49, 9.266, 17.8], [10.433, 0.871, 7.507], [6.603, 4.826, 8.303], [6.429, 7.202, 11.897], [10.237, 1.318, 5.952], [1.65, 5.352, 11.994], [8.057, 2.301, 10.194], [2.005, 0.511, 13.748], [2.256, 5.528, 10.496], [8.426, 7.992, 5.455], [3.663, 2.491, 11.093], [7.925, 4.12, 15.274], [3.906, 7.888, 7.861], [3.665, 6.324, 10.652], [9.047, 0.356, 5.328], [1.273, 0.52, 8.338], [5.052, 3.951, 6.482], [8.095, 9.594, 5.829], [8.754, 8.41, 8.394], [6.413, 6.51, 10.447], [3.882, 7.934, 10.866], [3.13, 2.724, 9.58], [2.573, 0.771, 5.798], [4.541, 2.48, 6.932], [5.128, 10.182, 5.962], [10.319, 5.429, 17.954], [4.854, 3.279, 11.901], [8.716, 9.135, 11.442], [5.231, 8.319, 11.711], [6.726, 5.026, 9.917], [5.849, 2.175, 12.554], [6.014, 9.213, 17.064], [2.573, 4.236, 9.582], [10.044, 0.45, 16.535], [2.347, 10.496, 7.233], [1.488, 9.576, 14.452], [4.578, 6.407, 7.712], [9.129, 3.494, 9.936], [10.16, 3.31, 11.22], [8.294, 4.852, 10.274], [9.592, 0.247, 11.212], [7.896, 7.128, 7.88], [5.435, 1.147, 6.644], [3.135, 2.264, 6.136], [9.962, 4.317, 6.924], [7.935, 7.788, 12.212], [4.354, 2.448, 8.539], [2.32, 7.533, 7.622], [6.473, 6.124, 5.954], [8.878, 5.3, 6.201], [1.109, 0.936, 5.117], [4.016, 8.532, 9.355], [0.96, 6.769, 8.098], [9.624, 3.639, 8.371], [4.681, 8.892, 6.847], [5.628, 5.337, 7.105], [1.88, 1.816, 9.106], [3.78, 10.468, 5.038], [10.373, 8.664, 11.781], [7.538, 10.078, 12.13], [1.041, 9.993, 9.598], [5.823, 5.71, 21.951], [7.078, 2.208, 23.533], [1.512, 5.633, 16.183], [5.841, 2.171, 19.794], [8.546, 5.712, 22.138], [5.824, 2.209, 21.95], [5.786, 0.459, 23.907], [3.498, 4.101, 18.401], [5.784, 7.465, 23.907], [1.824, 0.535, 19.777], [9.791, 0.262, 20.175], [6.18, 7.876, 16.124], [0.531, 3.961, 23.899], [9.662, 7.46, 22.426], [7.404, 0.946, 14.218], [4.594, 2.268, 18.126], [4.679, 3.973, 20.18], [0.922, 9.409, 16.501], [8.881, 0.278, 18.339], [7.08, 9.207, 23.533], [2.237, 0.54, 16.616], [3.298, 2.211, 22.147], [5.827, 9.205, 21.949], [9.661, 3.96, 22.425], [0.532, 0.46, 23.9], [7.833, 5.955, 18.411], [8.548, 9.209, 22.139], [3.363, 4.444, 16.321], [4.733, 7.387, 20.31], [4.41, 7.463, 22.437], [8.801, 8.749, 15.098], [8.228, 7.458, 23.956], [2.973, 3.96, 23.959], [0.351, 5.819, 14.164], [5.785, 3.963, 23.908], [9.954, 4.026, 20.246], [8.226, 3.96, 23.951], [1.823, 9.209, 23.532], [10.042, 2.251, 18.308], [0.531, 7.46, 23.9], [2.254, 5.962, 18.127], [4.678, 9.235, 18.032], [0.778, 5.816, 19.779], [8.406, 3.317, 16.608], [0.878, 2.406, 19.847], [0.574, 5.704, 21.943], [7.221, 3.783, 19.64], [1.824, 5.708, 23.531], [7.08, 5.71, 23.532], [10.093, 9.016, 18.146], [2.078, 2.518, 18.083], [2.042, 7.469, 20.137], [9.661, 0.461, 22.427], [3.296, 9.213, 22.147], [2.972, 0.461, 23.962], [3.297, 5.712, 22.145], [0.571, 2.208, 21.945], [8.227, 0.459, 23.954], [4.412, 0.461, 22.438], [4.499, 0.661, 20.2], [8.804, 4.087, 18.405], [3.557, 7.518, 18.76], [3.355, 0.536, 18.459], [4.413, 3.963, 22.436], [5.815, 10.426, 15.997], [0.819, 2.036, 16.47], [10.006, 7.416, 20.302], [0.573, 9.206, 21.945], [8.544, 2.21, 22.138], [1.825, 2.21, 23.531], [2.97, 7.46, 23.96], [0.732, 9.085, 19.853], [2.017, 4.115, 19.942], [4.849, 5.499, 14.852], [0.368, 3.874, 13.261], [5.353, 1.728, 14.745], [8.096, 5.693, 15.517], [2.182, 9.056, 18.176], [3.54, 0.844, 13.983], [6.253, 5.781, 19.776], [6.009, 6.464, 13.283], [1.049, 1.743, 14.328], [0.69, 3.877, 15.716], [6.295, 3.772, 15.148], [4.276, 4.103, 13.183], [2.609, 8.359, 11.776], [0.586, 7.466, 16.158], [7.131, 9.225, 14.279], [1.392, 7.446, 13.321], [7.295, 1.234, 18.907], [8.015, 1.73, 12.275], [8.722, 3.563, 13.913], [4.748, 5.86, 18.182], [2.864, 6.573, 14.839], [8.71, 7.289, 16.853]]}, "structure_after_r2SCAN": {"cell_angstrom": [10.5, 10.5, 29.0], "elements": "O O Si O O O O O O O Si O O O Si Si O O Si Si O O Si Si O O Si O Si Si O Si Si Si Si Si O Si Si O Si O Si O O O O O Si O O O O O O Si O O O O O O O Si O O Si O O O O O O Hf Hf Hf O O O Hf O O O O O Hf O O O Hf Hf Hf O O O Hf O O O O O Hf O O O O O O O Hf O O O O Hf O Hf O O Hf Hf O O O Hf O O O O O Hf O Hf Hf Hf Hf O Hf O O O Hf O Hf O Ce Ce Dy O O O Ce O O O O O O O Ce Ce O Ce O O O Dy", "tags": "10100010110100101111011010000011100011111111101011110000100000100001011122112221211122111112122221211212212122121111121221112222222111121112222111111111111111111111111", "positions_angstrom": [[8.457, 8.806, 9.877], [10.096, 2.97, 5.962], [0.62, 10.059, 11.091], [10.276, 7.886, 8.085], [8.275, 9.634, 7.442], [0.673, 5.413, 7.204], [5.704, 4.095, 10.763], [6.567, 9.819, 5.297], [1.168, 6.376, 9.655], [1.726, 0.328, 11.949], [7.968, 6.648, 6.311], [7.58, 9.168, 17.532], [10.433, 0.871, 7.507], [6.603, 4.826, 8.303], [6.509, 7.184, 11.826], [10.237, 1.318, 5.952], [1.744, 5.256, 11.884], [8.055, 2.222, 10.086], [2.152, 0.441, 13.533], [2.324, 5.521, 10.396], [8.426, 7.992, 5.455], [3.596, 2.564, 11.081], [8.024, 4.096, 15.006], [3.906, 7.888, 7.861], [3.73, 6.316, 10.582], [9.047, 0.356, 5.328], [1.273, 0.52, 8.338], [5.052, 3.951, 6.482], [8.095, 9.594, 5.829], [8.754, 8.41, 8.394], [6.488, 6.52, 10.371], [3.953, 7.921, 10.828], [3.117, 2.735, 9.541], [2.573, 0.771, 5.798], [4.541, 2.48, 6.932], [5.128, 10.182, 5.962], [10.438, 5.383, 17.593], [4.828, 3.294, 11.878], [8.764, 9.15, 11.41], [5.308, 8.302, 11.667], [6.734, 5.004, 9.905], [5.806, 2.166, 12.502], [6.084, 9.133, 16.861], [2.604, 4.261, 9.437], [10.15, 0.381, 16.224], [2.347, 10.496, 7.233], [1.59, 9.51, 14.201], [4.578, 6.407, 7.712], [9.116, 3.428, 9.889], [10.204, 3.208, 11.101], [8.28, 4.761, 10.317], [9.646, 0.235, 11.245], [7.896, 7.128, 7.88], [5.435, 1.147, 6.644], [3.135, 2.264, 6.136], [9.962, 4.317, 6.924], [8.001, 7.786, 12.17], [4.354, 2.448, 8.539], [2.32, 7.533, 7.622], [6.473, 6.124, 5.954], [8.878, 5.3, 6.201], [1.109, 0.936, 5.117], [4.054, 8.553, 9.339], [0.96, 6.769, 8.098], [9.624, 3.639, 8.371], [4.681, 8.892, 6.847], [5.628, 5.337, 7.105], [1.865, 1.81, 9.12], [3.78, 10.468, 5.038], [10.427, 8.631, 11.706], [7.534, 10.071, 12.038], [1.018, 9.941, 9.527], [5.934, 5.636, 21.599], [7.189, 2.134, 23.18], [1.533, 5.54, 15.948], [5.959, 2.111, 19.436], [8.657, 5.638, 21.786], [5.935, 2.134, 21.598], [5.897, 0.385, 23.555], [3.589, 4.007, 18.106], [5.895, 7.39, 23.555], [1.932, 0.445, 19.448], [9.896, 0.198, 19.833], [6.177, 7.818, 15.884], [0.642, 3.886, 23.547], [9.773, 7.386, 22.073], [7.391, 0.949, 14.136], [4.728, 2.193, 17.742], [4.797, 3.9, 19.821], [1.02, 9.341, 16.221], [8.986, 0.207, 18.01], [7.191, 9.132, 23.18], [2.347, 0.456, 16.322], [3.409, 2.137, 21.795], [5.938, 9.131, 21.597], [9.772, 3.886, 22.072], [0.643, 0.385, 23.548], [7.957, 5.868, 18.075], [8.659, 9.135, 21.787], [3.406, 4.334, 16.033], [4.834, 7.285, 19.964], [4.521, 7.389, 22.085], [8.854, 8.74, 14.873], [8.339, 7.384, 23.603], [3.084, 3.886, 23.607], [0.402, 5.695, 13.984], [5.896, 3.888, 23.556], [10.069, 3.964, 19.896], [8.336, 3.886, 23.599], [1.934, 9.135, 23.18], [10.158, 2.182, 17.991], [0.642, 7.386, 23.548], [2.355, 5.864, 17.844], [4.77, 9.134, 17.833], [0.883, 5.746, 19.466], [8.516, 3.251, 16.305], [0.991, 2.322, 19.53], [0.685, 5.63, 21.591], [7.335, 3.712, 19.299], [1.935, 5.634, 23.179], [7.191, 5.636, 23.18], [10.188, 8.94, 17.824], [2.208, 2.425, 17.8], [2.144, 7.392, 19.824], [9.772, 0.387, 22.074], [3.407, 9.138, 21.794], [3.083, 0.386, 23.61], [3.408, 5.638, 21.793], [0.682, 2.134, 21.593], [8.338, 0.384, 23.602], [4.523, 0.387, 22.086], [4.616, 0.615, 19.852], [8.921, 4.019, 18.087], [3.644, 7.423, 18.445], [3.471, 0.444, 18.15], [4.524, 3.888, 22.083], [5.825, 10.38, 15.854], [0.933, 1.947, 16.21], [10.104, 7.332, 19.945], [0.684, 9.131, 21.592], [8.655, 2.135, 21.786], [1.936, 2.135, 23.179], [3.081, 7.386, 23.608], [0.837, 9.009, 19.524], [2.128, 4.033, 19.637], [4.929, 5.518, 14.786], [0.502, 3.759, 13.064], [5.385, 1.742, 14.71], [8.23, 5.663, 15.224], [2.285, 8.966, 17.861], [3.679, 0.761, 13.795], [6.364, 5.708, 19.426], [6.085, 6.398, 13.165], [1.177, 1.661, 14.092], [0.781, 3.766, 15.446], [6.392, 3.786, 14.935], [4.272, 4.125, 13.154], [2.677, 8.327, 11.731], [0.657, 7.41, 15.83], [7.12, 9.229, 14.128], [1.409, 7.379, 13.195], [7.403, 1.181, 18.532], [7.961, 1.732, 12.175], [8.81, 3.506, 13.658], [4.854, 5.783, 17.799], [2.918, 6.56, 14.676], [8.855, 7.231, 16.564]]}, "notes_on_the_results": {"known_limit": "Where our DFT code holds a lanthanide's 4f shell in the core, it uses pslibrary's PAW files with an added f projector. That projector was set by agreement with VASP, so a repeat in VASP isn't wholly independent. "}, "run_times": ["melt and quench of 2 cells with the learned potential PET-MAD, 64 runs (167 atoms): 2,269 to 6,037 s each on 4 vCPUs (AMD EPYC, Intel Xeon).", "r²SCAN relaxation in our DFT code, 127 runs (167 atoms): 453 to 4,989 s each on 16 vCPUs (AMD EPYC, Intel Xeon).", "HSE06 single point in our DFT code, 4 runs (167 atoms): 740 to 1,771 s each on 16 vCPUs (Intel Xeon).", "r²SCAN relaxation in our DFT code, with no result as it passed its time limit: 21,604 s on 16 vCPUs (Intel Xeon)."]}